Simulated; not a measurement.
{"formula": "SrInI3", "space_group": "Cmcm", "property": "effective masses", "method": {"name": "r²SCAN+rVV10 without spin–orbit coupling or phonons, as the bare bands' conductivity masses, averaged over each edge's carriers at 300 K", "program": "The DFT code and BoltzTraP2 26.3.1", "known_error": "In our tests against HSE06 with spin–orbit coupling, r²SCAN's mean masses were 8% off for the electrons of 12 semiconductors and 13% off for the holes of nine, which were mostly too light."}, "notes": ["A carrier's mass is the harmonic mean over directions.", "The distance to the next band is the least at one k-point, among the states within 0.1 eV of the edge.", "Spin–orbit coupling on its heavy atoms can change the masses markedly.", "Coordinates of k are in the reciprocal axes of the conventional cell.", "The remaining notes are on the crystal's structure and ground state.", "The gap of a halide in r²SCAN+rVV10 is typically 25 to 35% too narrow, by our tests.", "With spin–orbit coupling a gap in r²SCAN+rVV10 is usually too narrow, so it needn't be nearer the real one than the gap without."], "structure": {"cell": {"a": 4.707, "b": 15.04, "c": 11.833}, "sites": [["Sr", "4a", 0, 0, 0], ["In", "4c", 0, 0.2509, 0.25], ["I", "4c", 0, 0.9131, 0.25], ["I", "8f", 0, 0.3568, 0.5599]], "relaxed_in": "r²SCAN+rVV10", "starting_structure": "a calculated one from the Alexandria database"}, "values": {"electron_mass_mₑ": 0.57, "electron_masses_by_direction_mₑ": {"along a": 0.41, "along c": 0.67, "along b": 0.74}, "electron_density_of_states_mass_mₑ": 0.56, "effective_density_of_conduction_states_at_300_K_per_cm3": 1e+19, "conduction_bottom_at": "zone-boundary point k = (0, 1, 0)", "distance_to_the_next_conduction_band_eV": 0.42, "hole_mass_mₑ": 1.8, "hole_masses_by_direction_mₑ": {"along a": 1.4, "along b": 1.6, "along c": 2.5}, "hole_density_of_states_mass_mₑ": 1.6, "effective_density_of_valence_states_at_300_K_per_cm3": 5.1e+19, "valence_top_at": "Γ", "distance_to_the_next_valence_band_eV": 0.1}, "ground_state": {"method": "r²SCAN+rVV10", "program": "dft", "energy_above_hull_meV_per_atom": 24, "magnetic_order": "none"}, "run_times": {"this_property": ["r²SCAN+rVV10 single point with band energies, 6 runs (10 atoms, 24 k-points): from 8 s (bands at 34 k-points) to 33 s (bands at 181 k-points) on 16 vCPUs (Intel Xeon), summing to 2.1 min.", "BoltzTraP2, band interpolation and Boltzmann transport (10 atoms, 4 bands, 522 irreducible k-points): 10 s on 4 vCPUs (Intel Xeon).", "Together these used 35 vCPU-minutes."]}}